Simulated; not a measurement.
{"formula": "SrSb2Se4", "space_group": "Cmcm", "property": "band gap", "method": {"name": "HSE06, without phonons or spin–orbit coupling, but for the values that name the coupling", "program": "dft", "known_error": "In our tests on 27 semiconductors to which it gave under 1 eV, HSE06 missed the measured gap by 0.2 eV on average."}, "notes": ["The change that spin–orbit coupling makes to the gap is from HSE06 made self-consistent with it.", "In our tests on 16 gaps under 4 eV, HSE06 with the coupling was 0.2 eV narrower than measured on average, and it can be 1 eV narrower in an ionic crystal.", "Coordinates of k are in the reciprocal axes of the conventional cell.", "The remaining notes are on the crystal's structure and ground state.", "The ground state's two gaps alone don't show whether spin–orbit coupling has inverted the bands."], "caution": "Some of these results are doubtful; see the notes after them.", "structure": {"cell": {"a": 4.119, "b": 13.467, "c": 14.03}, "sites": [["Sr", "4c", 0, 0.1109, 0.25], ["Sb", "8f", 0, 0.3661, 0.0694], ["Se", "4a", 0, 0, 0], ["Se", "4c", 0, 0.4466, 0.25], ["Se", "8f", 0, 0.2711, 0.6164]], "relaxed_in": "r²SCAN+rVV10", "starting_structure": "a calculated one from the Alexandria database"}, "values": {"band_gap_eV": 0.46, "gap_type": "direct", "valence_top_at": "zone-boundary point k = (0, 1, 0)", "conduction_bottom_at": "zone-boundary point k = (0, 1, 0)", "least_direct_gap_eV": 0.46, "band_gap_with_spin_orbit_eV": 0.29, "least_direct_gap_with_spin_orbit_eV": 0.29}, "ground_state": {"method": "r²SCAN+rVV10", "program": "dft", "energy_above_hull_meV_per_atom": 62, "band_gap_eV": 0.28, "band_gap_with_spin_orbit_eV": 0.13, "magnetic_order": "none"}, "notes_on_the_results": {"notes": ["In so narrow a gap the coupling may have inverted the bands, which this calculation doesn't check."]}, "run_times": {"this_property": ["HSE06 single point with band energies, 2 runs (14 atoms, 40 k-points, bands at 4 k-points): 29 to 34 s each on 32 vCPUs (AMD EPYC).", "HSE06 single point with band energies, 4 runs (14 atoms, bands at 4 k-points): from 16 s (12 k-points) to 28 s (24 k-points) on 16 vCPUs (AMD EPYC), summing to 94 s.", "HSE06+SOC single point (14 atoms, 24 k-points): 84 s on 32 vCPUs (AMD EPYC).", "HSE06+SOC single point with band energies, 2 runs (14 atoms, 24 k-points, bands at 4 k-points): 2.3 to 2.6 min each on 32 vCPUs (AMD EPYC).", "Together these used 4.3 vCPU-hours."]}}